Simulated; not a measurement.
{"formula": "C15H18Br3ClO3", "space_group": "C2", "property": "Bader charges", "method": {"name": "r²SCAN+rVV10, with Bader's analysis of an all-electron density by linearised augmented plane waves (LAPW), on the structure that was relaxed by PAW", "program": "dft", "known_error": "We give no figure for the error by LAPW, which is used since the crystal has a C–C bond under 1.3 Å. How the electrons of a short C–C bond, triple or double, are divided between its two carbons is sensitive to the method and the basis, so those carbons' own charges are less sure than an element's mean."}, "notes": ["Sites are numbered by element in the order of the structure's list, and are given only where an element's atoms differ by 0.05 e or more.", "A Bader charge is not an oxidation state: in a salt it's usually smaller, and in an alloy it also counts how the atoms share the space.", "Our own script averages the atoms' charges, and gives any maximum of the density on a bond between two like atoms of a non-metal or metalloid to those atoms.", "The remaining notes are on the crystal's structure and ground state.", "In a crystal of molecules, the gap in r²SCAN+rVV10 was typically 35 to 45% narrower than by G₀W₀ in our tests."], "structure": {"cell": {"a": 17.321, "b": 5.576, "c": 19.301, "beta": 112.14}, "sites": [["C", "4c", 0.0241, 0.0225, 0.3254], ["C", "4c", 0.0462, 0.0384, 0.2556], ["C", "4c", 0.0558, 0.7877, 0.2273], ["C", "4c", 0.0754, 0.5784, 0.1149], ["C", "4c", 0.1014, 0.7754, 0.1732], ["C", "4c", 0.101, 0.1143, 0.3891], ["C", "4c", 0.1673, 0.1524, 0.355], ["C", "4c", 0.1847, 0.3902, 0.6998], ["C", "4c", 0.1991, 0.7749, 0.6359], ["C", "4c", 0.2017, 0.5, 0.6344], ["C", "4c", 0.2212, 0.1781, 0.0486], ["C", "4c", 0.2292, 0.3562, 0.3848], ["C", "4c", 0.2297, 0.3749, 0.8412], ["C", "4c", 0.2446, 0.9154, 0.2246], ["C", "4c", 0.2472, 0.022, 0.1021], ["H", "4c", -0.0002, 0.1377, 0.21], ["H", "4c", 0.0119, 0.6043, 0.0748], ["H", "4c", 0.0108, 0.8383, 0.3362], ["H", "4c", 0.0307, 0.1289, 0.6808], ["H", "4c", 0.0796, 0.4039, 0.1419], ["H", "4c", 0.087, 0.6651, 0.2733], ["H", "4c", 0.0969, 0.9497, 0.1454], ["H", "4c", 0.1176, 0.5791, 0.0849], ["H", "4c", 0.1235, 0.9974, 0.4377], ["H", "4c", 0.1284, 0.4782, 0.7005], ["H", "4c", 0.155, 0.4328, 0.5824], ["H", "4c", 0.1698, 0.2001, 0.6898], ["H", "4c", 0.1956, 0.2108, 0.8415], ["H", "4c", 0.2047, 0.5309, 0.3621], ["H", "4c", 0.2056, 0.8412, 0.691], ["H", "4c", 0.2153, 0.0923, 0.2188], ["H", "4c", 0.2444, 0.8313, 0.959], ["H", "4c", 0.2482, 0.3605, 0.4456], ["O", "4c", 0.1208, 0.1814, 0.2774], ["O", "4c", 0.1861, 0.7339, 0.2225], ["O", "4c", 0.2178, 0.9425, 0.3683], ["Br", "4c", 0.0593, 0.6603, 0.8145], ["Br", "4c", 0.0744, 0.4171, 0.4287], ["Br", "4c", 0.1124, 0.1504, 0.9713], ["Cl", "4c", 0.1, 0.8885, 0.5728]], "relaxed_in": "r²SCAN+rVV10", "starting_structure": "a measured one from the Crystallography Open Database"}, "values": {"mean_charges_e": {"C": 0.22, "H": 0.04, "O": -1.08, "Br": -0.14, "Cl": -0.3}, "charges_of_unlike_sites_e": {"C1": 0.04, "C2": 0.51, "C3": 0.0, "C4": 0.04, "C5": 0.53, "C6": 0.01, "C7": 0.99, "C8": 0.04, "C9": 0.14, "C10": 0.49, "C11": 0.03, "C12": 0.05, "C13": 0.12, "C14": 0.56, "C15": -0.35, "H1": 0.03, "H2": 0.02, "H3": 0.03, "H4": 0.03, "H5": 0.0, "H6": 0.07, "H7": 0.01, "H8": 0.01, "H9": 0.08, "H10": 0.02, "H11": 0.05, "H12": 0.01, "H13": 0.07, "H14": 0.08, "H15": 0.04, "H16": 0.03, "H17": 0.12, "H18": 0.03, "Br1": -0.17, "Br2": -0.16, "Br3": -0.09}, "mean_basin_volumes_Å3": {"C": 8.3, "H": 6.6, "O": 13.1, "Br": 37.1, "Cl": 29.8}}, "ground_state": {"method": "r²SCAN+rVV10", "program": "dft", "energy_above_hull_meV_per_atom": 248, "magnetic_order": "none"}, "notes_on_the_results": {"notes": ["The basins leave out 2% of the cell, where the density is under 0.001 electrons per bohr³."]}, "run_times": {"this_property": ["r²SCAN+rVV10 all-electron LAPW single point with Bader charges (80 atoms, 54 k-points): 17 min on 16 vCPUs (Intel Xeon)."]}}